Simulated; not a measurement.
{"formula": "Fe2Rh9Cu", "space_group": "P4/mmm", "property": "electric field gradients and quadrupole couplings", "method": {"name": "r²SCAN", "program": "dft", "known_error": "In our tests on 74 crystals, none a known magnet or with a U, 83 quadrupole couplings lay typically 10% from the measured ones, but small ones can be far off, and in four salts with nearly degenerate d orbitals Fe's Mössbauer splittings were mostly 1.6 to 3 times too large."}, "notes": ["The gradients are for atoms at rest. Vzz is the tensor's principal value of largest size. A coupling is the size of eQVzz/h, for the isotope's tabulated quadrupole moment Q (Stone, IAEA, INDC(NDS)-0833, 2021). A site's number counts its element's sites in the structure's order.", "The gradients are those of the magnetic state, whose order, uneven filling of the orbitals or slight distortion can give a site a gradient or an asymmetry that the structure's symmetry forbids. Where it makes a site's atoms differ, the largest is given. An NQR line leaves out the hyperfine field of that order, which would split it.", "The remaining notes are on the crystal's structure and ground state.", "r²SCAN puts the magnetic metals Cr, Fe and Co too low in energy beside many of their compounds, so one that has been made can seem unstable, most of all where that element is among its competing phases.", "r²SCAN can give a metal moments that are too large, or that the real one lacks, and can choose the wrong order."], "caution": "Some of these results are doubtful; see the notes after them.", "structure": {"cell": {"a": 3.772, "c": 11.334}, "sites": [["Fe", "2g", 0, 0, 0.3317], ["Rh", "1c", 0.5, 0.5, 0], ["Rh", "2e", 0, 0.5, 0.5], ["Rh", "2h", 0.5, 0.5, 0.3333], ["Rh", "4i", 0, 0.5, 0.1667], ["Cu", "1a", 0, 0, 0]], "relaxed_in": "r²SCAN", "starting_structure": "a calculated one from the Alexandria database"}, "values": {"sites": {"Fe": {"Vzz_1e21_V_per_m2": -0.34, "asymmetry": 0.0}, "Rh1": {"Vzz_1e21_V_per_m2": 1.62, "asymmetry": 0.0}, "Rh2": {"Vzz_1e21_V_per_m2": -0.93, "asymmetry": 0.12}, "Rh3": {"Vzz_1e21_V_per_m2": -0.7, "asymmetry": 0.0}, "Rh4": {"Vzz_1e21_V_per_m2": 0.49, "asymmetry": 0.19}, "Cu": {"Vzz_1e21_V_per_m2": 0.22, "asymmetry": 0.0, "Vzz_axis": "along c", "isotope": "63Cu", "quadrupole_coupling_size_MHz": 1.15, "highest_NQR_line_MHz": 0.575}}}, "ground_state": {"method": "r²SCAN", "program": "dft", "energy_above_hull_meV_per_atom": 44, "magnetic_order": "antiferromagnetic", "kind_of_order_is_decided_in_this_method": false}, "notes_on_the_results": {"notes": ["At Cu, a coarser mesh of k-points changes the gradient by 17%.", "By Löwdin's projections, Cu's d orbitals hold 9.69 electrons, and dxy + dx²−y² − (dxz + dyz)/2 − dz² is 0.00, with z along the axis of Vzz. These counts move charge from anions to cations, so they compare only between sites with like neighbours, and to about 0.03 electron. A positive imbalance makes Vzz more positive, but uneven p orbitals, which aren't counted, often outweigh it.", "At Fe, Rh1, Rh2, Rh3 and Rh4, a coarser mesh of k-points may change the gradient by up to a quarter, or by 0.04 × 10²¹ V/m² where it is small.", "The remaining notes are on the crystal's structure and ground state.", "The magnetic order is undecided, since the lowest states are too close to rank with confidence.", "Relaxing the crystal in its magnetic order failed or led to another order, so its structure is not its own minimum."]}, "run_times": {"this_property": ["r²SCAN single point with electric field gradients, 2 runs (12 atoms, spin-polarised): 68 s (486 k-points) and 1.7 min (1,152 k-points) on 16 vCPUs (AMD EPYC).", "r²SCAN single point (12 atoms, 486 k-points, spin-polarised): 64 s on 16 vCPUs (AMD EPYC).", "Together these used 62 vCPU-minutes."]}}